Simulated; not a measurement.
{"formula": "Mg2CdS3", "space_group": "Fdd2", "property": "orbital make-up of the electronic states", "method": {"name": "r²SCAN, with Löwdin's projections of the states", "program": "our DFT code", "known_error": "In our tests on 61 crystals, our DFT code and VASP agreed within 0.05 eV on a centre and 1 point on a share nine times in ten, but another choice of orbitals often changes a share by 10 to 60% of itself, and typically moves a centre by 0.1 eV, or by 0.3 for an early metal's d and 0.7 for a metal's p."}, "notes": ["Our DFT code projects the states on free atoms' orbitals, made orthogonal by Löwdin's method, and our own script averages over energy, so counts and shares are approximate.", "A shell's centre is the mean energy of the middle 80% of its filled states, over all its element's atoms, and its marks are the means around their 10% and 90% points. Its count includes its share of the bonds, so a formally empty shell has one too.", "In our tests against measurement (in arXiv:1505.05245 and arXiv:2007.11150), r²SCAN put the d states of Zn and Cd 1.6 to 3.2 eV too high.", "Energies are from the valence-band top, and states are counted down to −17 eV. A shell may have gaps between its marks, so its centre is a mean and needn't be a level. Weight in a distant band can pull a mark far out, and the centre too.", "The shares of the highest filled and the lowest empty state are means over any states that are degenerate with them. Those within 0.3 eV can differ, since a flatter band nearby can outweigh that state.", "The remaining notes are on the crystal's structure and ground state.", "The gap in r²SCAN is typically 20 to 30% too narrow, by our tests."], "caution": "Some of these results are doubtful; see the notes after them.", "values": {"filled_shells": {"Cd 4d": {"electrons_per_atom": 10.0, "centre_eV": -7.04, "lower_mark_eV": -7.2, "upper_mark_eV": -6.7}, "S 3p": {"electrons_per_atom": 5.4, "centre_eV": -1.51, "lower_mark_eV": -3.1, "upper_mark_eV": -0.4}}, "shares_within_0.3_eV_of_the_valence_band_top_percent": {"S 3p": 94, "Cd 4d": 3, "the rest": 2}, "shares_within_0.3_eV_of_the_conduction_band_bottom_percent": {"S 3p": 9, "the rest": 91}, "shares_of_the_highest_filled_state_percent": {"S 3p": 94, "Cd 4d": 4, "the rest": 2}, "shares_of_the_lowest_empty_state_percent": {"S 3p": 4, "the rest": 96}}, "structure": {"cell": {"a": 8.103, "b": 24.311, "c": 11.465}, "sites": [["Mg", "8a", 0, 0, 0], ["Mg", "8a", 0, 0, 0.4993], ["Mg", "16b", 0.0006, 0.166, 0.4989], ["Cd", "16b", 0.0008, 0.3319, 0.4992], ["S", "16b", 0.0002, 0.2465, 0.3702], ["S", "16b", 0.0075, 0.0814, 0.8751], ["S", "16b", 0.0075, 0.4171, 0.8774]], "relaxed_in": "r²SCAN", "starting_structure": "a calculated one from the Alexandria database"}, "ground_state": {"method": "r²SCAN", "program": "our DFT code", "energy_above_hull_meV_per_atom": 21, "magnetic_order": "none"}, "notes_on_the_results": {"notes": ["The rest of the states lies in shells that aren't named, such as most elements' outer s, or in no orbital, as between the atoms. At the conduction-band bottom it is so large that the named shells are a poor description. Most metals' empty p shells aren't projected on, so their neighbours' counts and shares take in part of that weight."]}, "run_times": {"this_property": ["Our DFT code, r²SCAN single point with density of states (24 atoms, 4×4×4 k-mesh, 9×9×9 k-mesh for the density of states): 81 s on 16 vCPUs (AMD EPYC)."]}}